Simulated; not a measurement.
{"formula": "LiCaRhH6", "space_group": "F-43m", "property": "refractive index and optical absorption", "method": {"name": "r²SCAN by independent particles, moved to HSE06's gap, without excitons, local fields, phonons or spin–orbit coupling", "program": "dft", "known_error": "In our tests on 54 crystals with direct gaps over 1.2 eV, it missed the refractive index measured below the gap by 3% on average, while Abbe numbers were about a quarter too high, and absorption near the edge was often only half the measured."}, "notes": ["If this gap lies between the filled and the empty d levels of Rh, excitations within that shell can absorb light far below it.", "The onsets share the error of HSE06's gap. In our tests on 13 compounds of Ru, Rh or Os without moments, to which it gave under 2.3 eV, HSE06's gap was always wider than the measured one, by 0.35 eV on average.", "The remaining notes are on the crystal's structure and ground state.", "The gap in r²SCAN is typically 20 to 30% too narrow, by our tests."], "caution": "Some of these results are doubtful; see the notes after them.", "values": {"refractive_index_at_long_wavelengths": 2.01, "electronic_permittivity": 4.05, "refractive_index_at_589_nm": 2.07, "abbe_number": 27, "onset_of_direct_absorption_at_1_per_μm_eV": 5.16, "onset_above_band_gap_eV": 1.09, "onset_of_direct_absorption_at_10_per_μm_eV": 5.43, "direct_absorption_at_589_nm_per_μm": 0, "efficiency_of_an_ideal_solar_cell_0.5_μm_thick_by_direct_absorption_percent": 0.0}, "structure": {"cell": {"a": 6.978}, "sites": [["Li", "4a", 0, 0, 0], ["Ca", "4b", 0.5, 0.5, 0.5], ["Rh", "4c", 0.25, 0.25, 0.25], ["H", "24g", 0.0138, 0.25, 0.25]], "relaxed_in": "r²SCAN", "starting_structure": "a calculated one, made by putting other elements into a structure from the Materials Project or the Crystallography Open Database and relaxing it with the learned potential PET-OMat"}, "ground_state": {"method": "r²SCAN", "program": "dft", "energy_above_hull_meV_per_atom": 0, "magnetic_order": "none"}, "notes_on_the_results": {"notes": ["Every transition is moved up by 1.18 eV, which makes the least direct gap 4.78 eV, as in HSE06. The band gap in HSE06 is 4.07 eV, and without phonons nothing is absorbed between the two.", "The transition across r²SCAN's least direct gap, at X, is forbidden or nearly so: its Kane energy 2|p|²/m is under 0.01 eV. The first transition at that point whose mean Kane energy is 1 eV or more lies 0.63 eV higher.", "Direct absorption that is under 1 per μm, but can still matter in a thick piece, begins at the least direct gap of 4.78 eV.", "Up to 12 eV, the mean ε₂, smoothed by 0.1 eV, has peaks of 6.6 at 6.1 eV, 8.2 at 6.8 eV, 6.0 at 8.3 eV and 4.6 at 10.6 eV.", "Spin–orbit coupling, which is left out, narrows the band gap by 0.05 eV, and may move the onsets by as much."]}, "run_times": {"this_property": ["HSE06 single point with band energies (9 atoms, 4×4×4 k-mesh, bands at 1 k-point): 7 s on 16 vCPUs (Intel Xeon).", "r²SCAN single point with independent-particle optics (9 atoms, 6×6×6 k-mesh, 50 bands, k·p interpolation between the k-points): 11 s on 4 vCPUs (AMD EPYC).", "r²SCAN single point with independent-particle optics (9 atoms, 6×6×6 k-mesh, 1 k-point for the optics, 25 empty bands): 4 s on 4 vCPUs (AMD EPYC).", "Together these used 2.9 vCPU-minutes."]}}